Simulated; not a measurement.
{"formula": "ZnBeTe2", "space_group": "I-42d", "property": "lattice thermal conductivity", "of": {"temperature_K": 300}, "method": {"name": "the phonons' Boltzmann equation with three-phonon, four-phonon and isotope scattering, and wave-like tunnelling between branches, on forces from r²SCAN+rVV10", "program": "The DFT code, phono3py 4.13 and FourPhonon 1.3, with our own scripts for the force constants", "known_error": "In our test of r²SCAN near 300 K on 44 crystals that are bonded in three dimensions, it lay typically 13% above single crystals' measured values and 50% above polycrystals', and one in ten was off by a factor of 2."}, "notes": ["Zn and Be are ordered here on sites with like surroundings, over which a real sample may mix them at random. The conductivity is the ordered model's. Scattering by disorder is left out, so the disordered alloy's may be several times lower, above all where it mixes unlike masses.", "The conductivity is a mean over directions, for the perfect lattice as it is at 0 K, whether or not that survives to this temperature.", "The force constants were fitted to the forces in 140 randomly displaced supercells, with Born charges found by perturbation theory with r²SCAN.", "The strongest bonds set the cubic forces' share, which says little of a loosely held atom.", "The carriers' medians are weighted by the heat that each mode carries, and that of the free path needn't be the product of the other two. These medians follow whichever modes still carry the heat, so more scattering can raise them.", "Branches are counted from the lowest at each wavevector.", "The phonons' mesh has 1,210 wavevectors, and a listed mode's share of the heat is that of all its equivalent wavevectors together. The modes nearest Γ also stand for the longer waves that the mesh misses, so their shares, and those of the lowest frequencies, depend on the mesh.", "Tunnelling between branches is in the conductivity, and is left out of the shares of the heat and of the medians.", "The grains' walls are taken to scatter every phonon. The values by axis within one grain have the bulk crystal's tunnelling.", "Wavevectors q are in the reciprocal axes of the conventional cell.", "The values leave out spin–orbit coupling.", "The remaining notes are on the crystal's structure and ground state.", "The gap in r²SCAN+rVV10 is typically 20 to 30% too narrow, by our tests.", "With spin–orbit coupling a gap in r²SCAN+rVV10 is usually too narrow, so it needn't be nearer the real one than the gap without."], "structure": {"cell": {"a": 5.872, "c": 11.636}, "sites": [["Zn", "4a", 0, 0, 0], ["Be", "4b", 0, 0, 0.5], ["Te", "8d", 0.276, 0.25, 0.125]], "relaxed_in": "r²SCAN+rVV10", "starting_structure": "a calculated one from the Alexandria database"}, "values": {"conductivity_W_per_m_K": 17, "conductivity_by_axis_W_per_m_K": {"a": 17, "b": 17, "c": 16}, "isotopically_pure_conductivity_W_per_m_K": 18, "conductivity_in_100_nm_grains_W_per_m_K": 6.3, "conductivity_by_axis_within_one_100_nm_grain_W_per_m_K": {"a": 6.7, "b": 6.7, "c": 5.6}, "frequency_below_which_heat_is_carried_in_100_nm_grains_cm-1": {"50%": 62, "90%": 123}, "percent_of_heat_by_the_lowest_three_branches_in_100_nm_grains": 52, "lattice_thermal_diffusivity_mm2_per_s": 11, "isochoric_heat_capacity_MJ_per_m3_K": 1.49, "heat_carriers": {"median_free_path_nm": 200, "median_speed_km_per_s": 2.2, "median_lifetime_ps": 93, "percent_of_heat_capacity_that_carries_half_the_heat": 0.92}, "frequency_below_which_heat_is_carried_cm-1": {"50%": 37, "90%": 96}, "percent_of_heat_by_frequency_cm-1": {"0 to 20": 11, "20 to 40": 42, "40 to 60": 20, "60 to 80": 11, "80 to 100": 7, "100 to 120": 4, "over 120": 5}, "percent_of_heat_by_branch": {"1": 32, "2": 22, "3": 23, "4": 2, "5": 5, "6": 3, "7 to 24": 13}, "modes_that_carry_the_most_heat": [{"branch": 3, "at": "q = (1/11, 0, 0)", "equivalent_wavevectors": 4, "frequency_cm-1": 21, "speed_km_per_s": 4.0, "lifetime_ps": 520, "percent_of_heat": 5.9}, {"branch": 3, "at": "q = (0, 0, 1/5)", "equivalent_wavevectors": 2, "frequency_cm-1": 22, "speed_km_per_s": 3.9, "lifetime_ps": 560, "percent_of_heat": 3.5}, {"branch": 3, "at": "q = (1/11, 0, 1/5)", "equivalent_wavevectors": 8, "frequency_cm-1": 33, "speed_km_per_s": 4.1, "lifetime_ps": 140, "percent_of_heat": 3.1}, {"branch": 1, "at": "q = (1/11, 0, 1/5)", "equivalent_wavevectors": 8, "frequency_cm-1": 15, "speed_km_per_s": 2.0, "lifetime_ps": 600, "percent_of_heat": 3.0}, {"branch": 1, "at": "q = (1/11, 0, 0)", "equivalent_wavevectors": 4, "frequency_cm-1": 14, "speed_km_per_s": 2.7, "lifetime_ps": 480, "percent_of_heat": 2.4}, {"branch": 2, "at": "q = (1/11, 1/11, 1/5)", "equivalent_wavevectors": 8, "frequency_cm-1": 20, "speed_km_per_s": 2.1, "lifetime_ps": 400, "percent_of_heat": 2.1}, {"branch": 1, "at": "q = (2/11, 1/11, 1/5)", "equivalent_wavevectors": 16, "frequency_cm-1": 28, "speed_km_per_s": 2.2, "lifetime_ps": 210, "percent_of_heat": 2.0}, {"branch": 1, "at": "q = (1/11, 1/11, 1/5)", "equivalent_wavevectors": 8, "frequency_cm-1": 20, "speed_km_per_s": 2.1, "lifetime_ps": 390, "percent_of_heat": 1.9}], "heat_capacity_weighted_anharmonic_linewidth_percent_of_frequency": 0.51, "cubic_forces_at_classical_thermal_displacements_percent_of_harmonic": 19, "four_phonon_percent_of_heat_carrying_phonons_scattering": 10, "tunnelling_percent_of_conductivity": 1}, "ground_state": {"method": "r²SCAN+rVV10", "program": "dft", "energy_above_hull_meV_per_atom": 6, "magnetic_order": "none"}, "notes_on_the_results": {"notes": ["The conductivity would be 13% higher without four-phonon scattering, and 1% lower in the relaxation-time approximation.", "Our own correction for the longest sound waves, which phono3py's mesh samples poorly, gives 13% of the conductivity.", "By the fitted force constants, the lowest optical mode at Γ is 69 cm⁻¹, moving the atoms mostly perpendicular to c, with 62% of its kinetic energy on Te and 37% on Zn; and the lowest mode of the waves that double the cell, at q = (1/2, 1/2, 0), is 53 cm⁻¹, with 67% of its kinetic energy on Te and 32% on Zn.", "A separate calculation of its harmonic spectrum, by frozen waves, found no imaginary mode at its own wavevectors."]}, "run_times": {"this_property": ["Drawing of randomly displaced supercells: 1 s on 4 vCPUs (AMD EPYC).", "r²SCAN+rVV10 single point, 116 runs: from 8 s (40 atoms, 6 k-points) to 27 s (40 atoms, 16 k-points) on 16 vCPUs, summing to 24 min.", "r²SCAN+rVV10 single point, 28 runs (24 atoms): from 14 s (9 k-points) to 27 s (12 k-points) on 4 vCPUs (AMD EPYC), summing to 10 min.", "r²SCAN DFPT permittivity and Born charges with their ground state (8 atoms, 75 k-points, 7×7×7 k-mesh for the density and further k-points of its own for the field's response): 83 s on 4 vCPUs (AMD EPYC).", "phono3py and FourPhonon, phonon Boltzmann transport with three-phonon scattering and randomly sampled four-phonon processes, after a fit of force constants to given forces (8 atoms, 1,210 three-phonon q-points): 4.0 min on 16 vCPUs (AMD EPYC).", "Together these used 8.3 vCPU-hours."]}}